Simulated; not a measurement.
{"formula": "GeNb2Te4", "space_group": "P2_1/c", "property": "point defect", "of": {"defect": "Ge vacancy"}, "method": {"name": "r²SCAN+rVV10 supercell at one k-point, searched from several starting structures in PBEsol, corrected for its size, and set against HSE06's band edges", "program": "VASP 6.6.1, with our DFT code for the band edges and the permittivity, and pydefect 0.10.1 for the correction", "known_error": "This sort of defect wasn't checked systematically, but donors' levels deeper than 0.1 eV were 0.4 eV from measured ones on average, and anion vacancies' 0.6 eV; formation energies were 0.5 eV off for Schottky and Frenkel pairs, nearly all in halides, and a like calculation of neutral oxygen vacancies was 0.8 eV off; those tests had no host whose gap r²SCAN closes."}, "notes": ["Charges from +2 to −2 were calculated, in a supercell of 56 atoms whose images lie 10.3 Å apart. There, at one mean-value k-point, away from Γ, VASP relaxed eleven defect structures with PBEsol, and then, with r²SCAN+rVV10, the best at each charge that the defect held. A relaxation stops, often at its first step in the second functional, once it is predicted to gain under 4 meV more in the first or 8 meV in the second, and that gain is counted. One that runs out of steps may have up to 50 meV left. The size correction (after Kumagai and Oba) uses a static permittivity of 10 to 24 by axis, from our DFT code's perturbation theory with r²SCAN. That functional gives this crystal a direct gap of only 0.33 eV, so the permittivity is a rough one, from a coarse k-mesh that avoids the points of high symmetry."], "caution": "Some of these results are doubtful; see the notes after them.", "values": {"host_band_gap_eV": 0.24, "stable_charges": [0, -1], "further_charges_may_be_stable": true, "transition_levels": [{"charges": "0/-1", "above_valence_band_eV": null, "below_conduction_band_eV": null}], "formation_energy_with_fermi_level_at_valence_band_top_eV": {"0": null, "-1": 1.15, "-2": 1.41}, "formation_energy_with_fermi_level_in_mid_gap_eV": 1.03, "growth_for_these_energies": {"favours_the_defect": "most", "chemical_potentials_from_elements_at_0_K_eV": {"Ge": -0.56}, "in_equilibrium_with": ["solid GeNb₃Te₆ from the Materials Project"]}, "opposite_growth": {"chemical_potentials_from_elements_at_0_K_eV": {"Ge": 0.0}, "in_equilibrium_with": ["elemental Ge"], "adds_to_formation_energy_eV": 0.56}, "unpaired_electrons": {"-1": 1}}, "structure": {"cell": {"a": 6.483, "b": 7.947, "c": 15.053, "beta": 107.4}, "sites": [["Ge", "4e", 0.25, 0.1253, 0.2495], ["Nb", "4e", 0.144, 0.715, 0.7499], ["Nb", "4e", 0.3558, 0.0344, 0.7503], ["Te", "4e", 0.0564, 0.011, 0.3813], ["Te", "4e", 0.1266, 0.5112, 0.3819], ["Te", "4e", 0.3733, 0.7387, 0.1185], ["Te", "4e", 0.4447, 0.241, 0.1182]], "relaxed_in": "r²SCAN+rVV10", "starting_structure": "a calculated one from the Materials Project"}, "ground_state": {"method": "r²SCAN+rVV10", "program": "our DFT code", "energy_above_hull_meV_per_atom": 0, "magnetic_order": "none"}, "notes_on_the_results": {"notes": ["Aligned by the mean electrostatic potential, HSE06's valence-band top lies 0.07 eV below r²SCAN+rVV10's, and its conduction-band bottom 0.06 eV above r²SCAN+rVV10's, whose gap is 0.10 eV with the supercell's settings. Spin–orbit coupling is left out, and may narrow that gap by up to a few tenths of an eV. Unless it is said below, a deep level stays put while those edges move, so its depth changes by that edge's shift.", "The level (0/−1) isn't given: a further hole may well be held like the one before it, but this method can't show how deeply. It isn't known whether the defect can turn positive.", "At a charge of −1, with one unpaired electron and 81% of the atoms' spin on six Nb, its 4 nearest Nb (at first 2.79 to 2.85 Å away) move by under 0.05 Å on average, and its 4 nearest Te (at first 2.80 Å away) move about 0.1 Å inwards.", "These further numbers aren't settled. By r²SCAN+rVV10's own states, at 0, −1 and −2, (0/−1) lies 0.07 eV inside the valence band.", "These numbers aren't settled, and are only for information. With the Fermi level at the valence-band top, the formation energy came out at 1.12 eV or less at a charge of 0. A bound isn't a run's energy, but that of the next charge with a weakly bound carrier added.", "The remaining notes are on the crystal's structure and ground state.", "The ground state's band edges weren't searched for again with spin–orbit coupling, so its gap with that may be too wide.", "In r²SCAN+rVV10, a gap as narrow as this crystal's is often half the real one, or less."]}, "run_times": {"this_property": ["Our DFT code, r²SCAN single point, 2 runs (28 atoms): 11 s (18 k-points) and 24 s (60 k-points) on 16 vCPUs.", "Our DFT code, r²SCAN single point with band energies, 2 runs (28 atoms, 36 k-points): 84 s (bands at 14 k-points) and 2.0 min (bands at 92 k-points) on 4 vCPUs (Intel Xeon).", "Our DFT code, HSE06 single point with band energies, 2 runs (28 atoms, 16 k-points): 5.4 min (bands at 1 k-point) and 6.4 min (bands at 5 k-points) on 32 vCPUs (AMD EPYC).", "Our DFT code, HSE06 single point (28 atoms, 16 k-points): 6.3 min on 32 vCPUs (AMD EPYC).", "Our DFT code, r²SCAN single point with band energies (28 atoms, 30 k-points, bands at 4 k-points): 15 s on 16 vCPUs (AMD EPYC).", "Our DFT code, r²SCAN DFPT permittivity and Born charges with their ground state (28 atoms, 18 k-points): 22 min on 16 vCPUs (AMD EPYC).", "Our DFT code, r²SCAN DFPT Γ-point phonons with their ground state (28 atoms, 18 k-points): 3.6 h on 16 vCPUs (AMD EPYC).", "pydefect, finite-size charge corrections, 11 runs: 2 to 3 s each on 4 vCPUs, summing to 28 s.", "Its runs, timed or not, include those on the perfect crystal, and any on an element, but not those behind its hull of competing phases."]}}